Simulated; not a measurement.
{"formula": "YMo2SbO9", "space_group": "C2/c", "property": "electric field gradients and quadrupole couplings", "method": {"name": "r²SCAN", "program": "dft", "known_error": "In our tests on 74 crystals, 83 quadrupole couplings of various elements lay typically 10% from the measured ones, and within 25% four times in five, though small ones can be far off."}, "notes": ["The gradients are for atoms at rest. Vzz is the tensor's principal value of largest size. A coupling is the size of eQVzz/h, for the isotope's tabulated quadrupole moment Q (Stone, IAEA, INDC(NDS)-0833, 2021). A site's number counts its element's sites in the structure's order.", "Spin–orbit coupling is left out, which can move the gradients at and beside Sb. In our tests it moved some heavy elements' by next to nothing, and Bi's in Bi₂Se₃ by over half.", "The remaining notes are on the crystal's structure and ground state.", "In a wide-gap oxide of Ti, V, Nb, Ta, Mo or W, the gap in r²SCAN is typically 0 to 15% below the measured edge of absorption, by our tests."], "caution": "Some of these results are doubtful; see the notes after them.", "values": {"sites": {"Y1": {"Vzz_1e21_V_per_m2": 3.02, "asymmetry": 0.62}, "Y2": {"Vzz_1e21_V_per_m2": 2.73, "asymmetry": 0.02}, "Mo1": {"Vzz_1e21_V_per_m2": 8.64, "asymmetry": 0.28, "isotope": "95Mo", "quadrupole_coupling_size_MHz": 4.59, "highest_NQR_line_MHz": 1.36}, "Mo2": {"Vzz_1e21_V_per_m2": 1.69, "asymmetry": 0.43, "isotope": "95Mo", "quadrupole_coupling_size_MHz": 0.897, "highest_NQR_line_MHz": 0.26}, "Sb": {"Vzz_1e21_V_per_m2": -39.9, "asymmetry": 0.05, "Vzz_axis": "at 38° to its shortest bond (to O)", "isotope": "121Sb", "quadrupole_coupling_size_MHz": 524, "highest_NQR_line_MHz": 157}, "O1": {"Vzz_1e21_V_per_m2": 6.41, "asymmetry": 0.91, "isotope": "17O", "quadrupole_coupling_size_MHz": 3.97, "highest_NQR_line_MHz": 1.06}, "O2": {"Vzz_1e21_V_per_m2": 2.37, "asymmetry": 0.98, "isotope": "17O", "quadrupole_coupling_size_MHz": 1.47, "highest_NQR_line_MHz": 0.389}, "O3": {"Vzz_1e21_V_per_m2": 2.61, "asymmetry": 0.26, "isotope": "17O", "quadrupole_coupling_size_MHz": 1.62, "highest_NQR_line_MHz": 0.478}, "O4": {"Vzz_1e21_V_per_m2": -2.44, "asymmetry": 0.74, "isotope": "17O", "quadrupole_coupling_size_MHz": 1.51, "highest_NQR_line_MHz": 0.416}, "O5": {"Vzz_1e21_V_per_m2": -3.19, "asymmetry": 0.83, "isotope": "17O", "quadrupole_coupling_size_MHz": 1.98, "highest_NQR_line_MHz": 0.537}, "O6": {"Vzz_1e21_V_per_m2": 2.49, "asymmetry": 0.53, "isotope": "17O", "quadrupole_coupling_size_MHz": 1.54, "highest_NQR_line_MHz": 0.441}, "O7": {"Vzz_1e21_V_per_m2": 1.81, "asymmetry": 0.75, "isotope": "17O", "quadrupole_coupling_size_MHz": 1.12, "highest_NQR_line_MHz": 0.309}, "O8": {"Vzz_1e21_V_per_m2": 3.84, "asymmetry": 0.56, "isotope": "17O", "quadrupole_coupling_size_MHz": 2.38, "highest_NQR_line_MHz": 0.677}, "O9": {"Vzz_1e21_V_per_m2": 8.7, "asymmetry": 0.1, "isotope": "17O", "quadrupole_coupling_size_MHz": 5.39, "highest_NQR_line_MHz": 1.61}}}, "structure": {"cell": {"a": 12.914, "b": 14.119, "c": 10.712, "beta": 123.86}, "sites": [["Y", "4e", 0, 0.1258, 0.25], ["Y", "4e", 0, 0.6714, 0.25], ["Mo", "8f", 0.1533, 0.1067, 0.0267], ["Mo", "8f", 0.2464, 0.1879, 0.6957], ["Sb", "8f", 0.135, 0.4822, 0.5343], ["O", "8f", 0.0182, 0.4416, 0.6011], ["O", "8f", 0.0806, 0.0147, 0.899], ["O", "8f", 0.0831, 0.2141, 0.9341], ["O", "8f", 0.1176, 0.263, 0.2729], ["O", "8f", 0.1343, 0.0883, 0.176], ["O", "8f", 0.1402, 0.1648, 0.5046], ["O", "8f", 0.1791, 0.269, 0.7549], ["O", "8f", 0.1876, 0.4085, 0.9231], ["O", "8f", 0.2133, 0.4232, 0.2013]], "relaxed_in": "r²SCAN", "starting_structure": "a calculated one from the Materials Project"}, "ground_state": {"method": "r²SCAN", "program": "dft", "energy_above_hull_meV_per_atom": 0, "magnetic_order": "none"}, "notes_on_the_results": {"notes": ["Among the atoms of Sb, Vzz lies along 2 different directions.", "By Löwdin's projections, Sb's p orbital along the axis of Vzz holds 0.84 electrons, and the two across it 0.49 each on average. These counts move charge from anions to cations, so they compare only between sites with like neighbours, and to about 0.03 electron. In our tests such counts followed large changes of a gradient, but not always those of about 10%.", "Where the asymmetry is near 1, Vzz's sign and axis say little."]}, "run_times": {"this_property": ["r²SCAN single point with electric field gradients (52 atoms, 48 k-points): 31 s on 16 vCPUs (AMD EPYC).", "r²SCAN single point (52 atoms, 48 k-points): 63 s on 16 vCPUs (AMD EPYC).", "Together these used 25 vCPU-minutes."]}}